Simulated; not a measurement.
{"formula": "SiAs2", "space_group": "Pa-3", "property": "optical response and colour of a metal", "method": {"name": "r²SCAN", "program": "dft", "known_error": "In our tests on 21 metals, its reflectance near 633 nm missed the measured one by 4 percentage points in the median, but by 19 to 28 in copper, TiN and AuAl₂, and in an earlier test by 38 in VN."}, "notes": ["The spectrum is that of independent particles, without local fields or spin–orbit coupling. The free electrons' damping isn't calculated, but taken as 0.1 eV. The transitions between bands are smeared by 0.1 eV, and their lifetimes, which would smooth peaks and dips, are left out.", "A reflectance is a flat surface's at normal incidence, and the colour is that of its mirror reflection in daylight. They and ε are means over polarisations. The film is free-standing and has that mean ε, and the sunlight is AM1.5G. The sphere is far smaller than the wavelength, and a value for a range is a mean over photon energy.", "The lowest plasmon is taken as the first energy at which ε₁ rises through zero with an ε₂ under 2, or under 5 if that zero is sharp.", "The remaining notes are on the crystal's structure and ground state.", "A real form can lie above another if it is made at high pressure or temperature. DFT can also misrank two forms, as r²SCAN puts rutile above anatase, and hcp Co above bcc."], "caution": "The crystal's structure or ground state is in some doubt; see the notes after the results.", "structure": {"cell": {"a": 6.055}, "sites": [["Si", "4a", 0, 0, 0], ["As", "8c", 0.3853, 0.3853, 0.3853]], "relaxed_in": "r²SCAN", "starting_structure": "a calculated one from the Materials Project"}, "values": {"unscreened_plasma_energy_of_free_electrons_eV": 3.06, "lowest_plasmon_eV": null, "interband_onset_eV": null, "reflectance_percent": {"450 nm": 54, "550 nm": 49, "633 nm": 50, "650 nm": 49}, "permittivity_at_633_nm": {"ε1": 21, "ε2": 20}, "interband_ε2": {"0.5 eV": 2.7, "0.75 eV": 6.7, "1 eV": 17, "1.25 eV": 19, "1.5 eV": 17, "2 eV": 21, "3 eV": 25, "5 eV": 17}, "colour_CIELAB": {"L*": 76, "a*": 1, "b*": -4, "C*": 4}, "sunlight_absorbed_by_an_opaque_piece_percent": 51, "daylight_through_a_10_nm_film_percent": 19, "absorption_of_a_small_sphere_in_water_um2_per_um3": {"400 to 700 nm": 6.4, "700 to 1350 nm": 2.9}, "mean_interband_ε2_from_800_to_2500_nm": 13}, "ground_state": {"method": "r²SCAN", "program": "dft", "energy_above_hull_meV_per_atom": 146, "magnetic_order": "none"}, "notes_on_the_results": {"notes": ["The mean ε₁ first rises through zero at 0.54 eV, but with an ε₂ of 8.9 that is too damped to count as a plasmon. The mean ε has no plasmon up to 19 eV.", "Up to 8 eV, the mean ε₂ of the transitions between bands has local peaks of 20 at 1.2 eV and 27 at 3.5 eV. It is already over 1 at 0.3 eV, the lowest energy that is looked at, so no onset is given.", "Between 0.5 and 5 eV, a small sphere of it in water absorbs with its most prominent peak at 0.52 eV, where its cross-section for each volume is 6.0 μm² per μm³ and ε is −2.7 + 9.2i. By 5 eV that cross-section has risen further, to 29. The sphere's plasmon needs ε₁ near −3.5 and a small ε₂.", "The remaining notes are on the crystal's structure and ground state.", "The crystal lies 146 meV per atom above another structure of this formula, one from the Materials Project in space group Pbam, whose strongest bonds, judged by their lengths, form layers."]}, "run_times": {"this_property": ["r²SCAN single point with independent-particle optics (12 atoms, 250 k-points, 65 empty bands): 9.5 min on 4 vCPUs (AMD EPYC)."]}}